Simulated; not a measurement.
{"formula": "Rb4PoO5", "space_group": "P-1", "property": "relaxed structure and formation energy", "method": {"name": "r²SCAN", "program": "our DFT code", "known_error": "On oxides and halides in our tests, it missed measured formation enthalpies by 0.07 eV per atom and volumes by 1% on average."}, "notes": ["A learned potential took the relaxation's first steps, and DFT finished it. No distortion of lower symmetry was looked for, except any that an order of spins or orbitals brings, so the crystal may be unstable against one.", "The values with spin–orbit coupling rest on a further run, with no atom moved. All the others leave it out. In our tests on six compounds, our DFT code and VASP differed by 0.01 eV per atom on average in the coupling's effect on the formation energy.", "The hull is built from a list of measured and predicted phases of these elements, in the same method. Most of those were relaxed by a learned potential and then loosely by DFT, which in a few left the potential's cell as it was.", "Without spin–orbit coupling, which lowers free atoms of Tl, Pb, Bi and Po, the cohesive energy is too high.", "The density takes Po's mass number as 209.", "A label such as Rb1 counts that element's sites, in the structure's order.", "The formation energy is relative to bcc Rb, simple cubic Po and O₂ molecules.", "Nearly all the compounds of Po from which the hull is built are copies of like elements' compounds, so a missing competing phase is likelier than usual.", "Polonium has no stable isotope, so this crystal is radioactive."], "caution": "Some of these results are doubtful; see the notes after them.", "structure": {"cell": {"a": 6.767, "b": 6.804, "c": 9.884, "alpha": 109.46, "beta": 99.59, "gamma": 104.59}, "sites": [["Rb", "1a", 0, 0, 0], ["Rb", "1f", 0.5, 0, 0.5], ["Rb", "2i", 0.0109, 0.6229, 0.211], ["Rb", "2i", 0.0236, 0.8076, 0.5971], ["Rb", "2i", 0.4985, 0.199, 0.904], ["Po", "2i", 0.496, 0.4088, 0.3107], ["O", "2i", 0.2984, 0.4155, 0.1335], ["O", "2i", 0.2968, 0.1016, 0.2705], ["O", "2i", 0.3033, 0.2874, 0.6524], ["O", "2i", 0.3077, 0.7297, 0.7931], ["O", "2i", 0.3289, 0.5608, 0.4674]], "relaxed_in": "r²SCAN", "before_relaxation": {"source": "a guess, made by putting other elements into another crystal's structure, with its cell estimated from like compounds, by learned potentials and a fit to DFT's volumes", "space_group": "P-1", "cell": {"a": 6.759, "b": 6.822, "c": 9.816, "alpha": 109.57, "beta": 100.28, "gamma": 103.76}, "sites": [["Rb", "1a", 0, 0, 0], ["Rb", "1f", 0.5, 0, 0.5], ["Rb", "2i", 0.0002, 0.6183, 0.2053], ["Rb", "2i", 0.019, 0.8036, 0.5968], ["Rb", "2i", 0.4976, 0.1955, 0.9008], ["Po", "2i", 0.4939, 0.4092, 0.3095], ["O", "2i", 0.2926, 0.4168, 0.1307], ["O", "2i", 0.2972, 0.1034, 0.2683], ["O", "2i", 0.3067, 0.2891, 0.6534], ["O", "2i", 0.3081, 0.7295, 0.7933], ["O", "2i", 0.3287, 0.5618, 0.4673]]}}, "values": {"formation_energy_eV_per_atom": -1.346, "energy_above_hull_meV_per_atom": 0, "cohesive_energy_eV_per_atom": 3.28, "band_gap_eV": 1.38, "gap_is_direct": false, "least_direct_gap_eV": 1.45, "density_g_per_cm3": 5.25, "volume_Å3_per_atom": 19.96, "magnetic_order": "none", "formation_energy_with_spin_orbit_eV_per_atom": -1.276, "band_gap_with_spin_orbit_eV": 1.41, "least_direct_gap_with_spin_orbit_eV": 1.48, "dimensions_of_bonding": 3, "is_polar": false, "nearest_neighbours_Å": {"Po–O": 2.04, "Rb–O": 2.74}, "neighbours": {"Rb1": "6 O (2 at 2.75, 2 at 2.82 and 2 at 3.57 Å)", "Rb2": "6 O (2 at 2.80, 2 at 2.81 and 2 at 2.83 Å)", "Rb3": "6 O (3 at 2.74 to 2.79 and 3 at 3.14 to 3.58 Å) and 5 Rb at 3.58 to 3.81 Å", "Rb4": "6 O (4 at 2.77 to 2.81 and 2 at 3.15 Å)", "Rb5": "6 O at 2.81 to 2.99 Å", "Po": "6 O at 2.04 to 2.23 Å [PoO₆ octahedron, angles 75 to 100°]", "O1 and O4": "1 Po at 2.04 Å and 5 Rb (4 at 2.74 to 2.99 and 1 at 3.57 to 3.58 Å)", "O2 and O3": "1 Po at 2.04 to 2.05 Å and 5 Rb at 2.79 to 3.15 Å", "O5": "2 Po at 2.20 and 2.23 Å (105° apart) and 4 Rb (2 at 2.79 to 2.80 and 2 at 3.15 to 3.25 Å)"}, "shortest_distances_of_other_pairs_Å": {"Po–Po": 3.51, "Rb–Rb": 3.57, "Rb–Po": 3.8}, "lowest_mixture_of_other_formulas": [{"formula": "Rb6PoO6", "space_group": "R-3", "share_of_atoms": 0.433, "formation_energy_eV_per_atom": -1.318, "structure_is_by_analogy": true}, {"formula": "Rb2PoO3", "space_group": "P2_1/c", "share_of_atoms": 0.4, "formation_energy_eV_per_atom": -1.451, "structure_is_by_analogy": true}, {"formula": "Rb4(O2)3", "space_group": "R3c", "share_of_atoms": 0.167, "formation_energy_eV_per_atom": -1.016, "structure_is_from": "our own calculations"}], "energy_above_that_mixture_meV_per_atom": -25}, "notes_on_the_results": {"notes": ["Through its 6 O, Po shares an edge with 1 Po. That count leaves out Rb.", "The Rb₄(O₂)₃ in the mixture lies 6 meV per atom below a measured form, which is in space group I-43d (COD 1537464).", "Another structure of this formula, one built by analogy with a form of Rb₄TeO₅, in space group I4, lies 4 meV per atom below the crystal, which counts as a tie, and its volume is about 6% larger.", "The relaxed crystal is itself among the listed phases, one built by analogy with a form of Na₄TeO₅.", "No moments survive from a start with parallel spins.", "The band gap is indirect, from the zone-boundary point k = (0.5, −0.5, 0.5) to Γ. The least direct gap lies at Γ. Here k is in the reciprocal axes of the conventional cell.", "Spin–orbit coupling narrows the gap in r²SCAN little, if at all. In our tests on such compounds of Pb, Bi or Po, that gap was typically 20 to 30% narrower than HSE06's, which may itself be too wide."]}, "run_times": {"relaxation_and_ground_state": ["The learned potential PET-MAD, first guess at the structure, which DFT may not use (20 atoms): 10 s on 4 vCPUs (AMD EPYC).", "Our DFT code, r²SCAN single point, 2 runs (20 atoms): 10 s (120 k-points) and 16 s (36 k-points, spin-polarised) on 16 vCPUs (AMD EPYC).", "Our DFT code, r²SCAN single point (20 atoms, 18 k-points): 18 s on 4 vCPUs (Intel Xeon).", "Our DFT code, r²SCAN relaxation (20 atoms, 36 k-points, 8 steps): 31 s on 16 vCPUs (AMD EPYC).", "Our DFT code, r²SCAN single point with band energies, 2 runs (20 atoms, 24 k-points): 6 s (bands at 30 k-points) and 33 s (bands at 105 k-points) on 16 vCPUs.", "Our DFT code, r²SCAN+SOC single point with band energies (20 atoms, 18 k-points, bands at 14 k-points): 74 s on 16 vCPUs (Intel Xeon).", "Together these used 47 vCPU-minutes."]}}